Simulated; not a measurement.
{"formula": "SrAl2SiO6", "space_group": "C2/c", "property": "relaxed structure and formation energy", "method": {"name": "r²SCAN", "program": "dft", "known_error": "On oxides and halides in our tests, it missed measured formation enthalpies by 0.07 eV per atom and volumes by 1% on average. Its competing phases and elements may have used any of our builds. Put on one zero, their energies agreed within 0.13 meV per atom in nine of ten, but about one magnetic run in fifty ended in another state."}, "notes": ["A learned potential took the relaxation's first steps, and DFT finished it. No distortion of lower symmetry was looked for, except any that an order of spins or orbitals brings, so the crystal may be unstable against one.", "The hull is built from a list of measured and predicted phases of these elements, in the same method. Most of those were relaxed by a learned potential and then loosely by DFT, which in a few left the potential's cell as it was.", "A label such as O1 counts that element's sites, in the structure's order.", "The formation energy is relative to fcc Sr (ferromagnetic in r²SCAN, unlike the real metal; the moments lower that metal by about 8 meV per Sr atom), fcc Al, diamond Si and O₂ molecules.", "Our list of phases has no other structure of this formula, so none was compared.", "The gap in r²SCAN is typically 20 to 30% too narrow, by our tests."], "structure": {"cell": {"a": 10.751, "b": 9.126, "c": 6.198, "beta": 120.54}, "sites": [["Sr", "4e", 0, 0.1914, 0.25], ["Al", "8f", 0.2052, 0.4381, 0.1549], ["Si", "4e", 0, 0.809, 0.25], ["O", "8f", 0.0997, 0.2836, 0.0001], ["O", "8f", 0.1047, 0.0913, 0.6925], ["O", "8f", 0.1773, 0.4396, 0.4146]], "relaxed_in": "r²SCAN", "before_relaxation": {"source": "a calculated one from the Alexandria database", "space_group": "C2/c", "cell": {"a": 10.946, "b": 9.356, "c": 6.245, "beta": 120.96}, "sites": [["Sr", "4e", 0, 0.1994, 0.25], ["Al", "8f", 0.2089, 0.4369, 0.1556], ["Si", "4e", 0, 0.8048, 0.25], ["O", "8f", 0.0997, 0.2867, 0.0018], ["O", "8f", 0.1031, 0.0983, 0.6893], ["O", "8f", 0.1821, 0.4424, 0.4161]]}}, "values": {"formation_energy_eV_per_atom": -3.228, "energy_above_hull_meV_per_atom": 72, "cohesive_energy_eV_per_atom": 6.3, "band_gap_eV": 4.6, "gap_is_direct": false, "least_direct_gap_eV": 4.72, "density_g_per_cm3": 3.37, "volume_Å3_per_atom": 13.1, "magnetic_order": "none", "dimensions_of_bonding": 3, "is_polar": false, "nearest_neighbours_Å": {"Si–O": 1.61, "Al–O": 1.76, "Sr–O": 2.44}, "neighbours": {"Sr": "10 O at 2.44 to 3.23 Å and 2 Si at 3.10 Å", "Al": "4 O (2 at 1.76 and 2 at 1.78 Å) [AlO₄, with angles of 98 to 136°]", "Si": "4 O (2 at 1.61 and 2 at 1.62 Å) [SiO₄ tetrahedron, angles 106 to 116°]", "O1": "1 Si at 1.61 Å, 1 Al at 1.76 Å (Si–O–Al 151°) and 1 Sr at 2.44 Å", "O2": "1 Si at 1.62 Å, 1 Al at 1.78 Å (Si–O–Al 135°) and 2 Sr at 2.55 and 2.91 Å", "O3": "2 Al at 1.76 and 1.78 Å (137° apart) and 2 Sr at 2.80 and 3.23 Å"}, "shortest_distances_of_other_pairs_Å": {"Al–Si": 3.14, "Al–Al": 3.3, "Sr–Al": 3.41}, "lowest_mixture_of_other_formulas": [{"formula": "SrAl2Si2O8", "space_group": "P2_1/c", "share_of_atoms": 0.459, "formation_energy_eV_per_atom": -3.268, "structure_is_from": "OQMD"}, {"formula": "Sr2Al2SiO7", "space_group": "P2_1", "share_of_atoms": 0.353, "formation_energy_eV_per_atom": -3.33, "structure_is_from": "the Materials Project"}, {"formula": "SrAl12O19", "space_group": "P6_3/mmc", "share_of_atoms": 0.188, "formation_energy_eV_per_atom": -3.321, "structure_is_from": "the Materials Project"}], "energy_above_that_mixture_meV_per_atom": 72}, "notes_on_the_results": {"notes": ["Through its 10 O, Sr shares edges with 4 Sr, 6 Al and 3 Si, and corners with 2 Al. Through its 4 O, Al shares edges with 3 Sr, and corners with 1 Sr, 2 Al (Al–O–Al 137°) and 2 Si. Through its 4 O, Si shares edges with 3 Sr, and corners with 4 Al.", "No moments survive from a start with parallel spins.", "The band gap is indirect, from the zone-boundary point k = (1, 0, 0) to Γ. The least direct gap lies at Γ. Here k is in the reciprocal axes of the conventional cell."]}, "run_times": {"relaxation_and_ground_state": ["The learned potential PET-MAD, first guess at the structure, which DFT may not use (20 atoms): 14 s on 4 vCPUs (AMD EPYC).", "r²SCAN single point (20 atoms, 36 k-points, spin-polarised): 17 s on 4 vCPUs (AMD EPYC).", "r²SCAN single point (20 atoms, 144 k-points): 9 s on 16 vCPUs (AMD EPYC).", "r²SCAN relaxation (20 atoms, 36 k-points, 6 steps): 11 s on 16 vCPUs (AMD EPYC).", "r²SCAN single point with band energies (20 atoms, 36 k-points, bands at 87 k-points): 12 s on 16 vCPUs (AMD EPYC).", "r²SCAN single point with band energies (20 atoms, 36 k-points, bands at 10 k-points): 11 s on 4 vCPUs (AMD EPYC).", "Together these used 11 vCPU-minutes."]}}